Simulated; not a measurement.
{"formula": "NbW2Se2S4", "space_group": "R3m", "property": "magnetic ground state among collinear orders", "method": {"name": "r²SCAN+rVV10", "program": "dft", "known_error": "On metals with no moment on V to Ni or in an f shell in our tests, it told rightly whether a magnet has a net moment or is an antiferromagnet in 4 of 7, gave moments to 7 of 18 that have no magnetic order, and made weak magnets' moments several times too large. Its competing phases and elements may have used any of our builds. Put on one zero, their energies agreed within 0.13 meV per atom in nine of ten, but about one magnetic run in fifty ended in another state."}, "notes": ["The moments are spins alone, and a site's is that within a sphere whose radius is about 0.4 of its atom's shortest bond.", "The values with spin–orbit coupling rest on a further run, with no atom moved and the spins started along c. All the others leave it out."], "caution": "Some of these results are doubtful; see the notes after them.", "values": {"magnetic_order": "antiferromagnetic", "kind_of_order_is_decided_in_this_method": true, "net_moment_μB_per_formula_unit": 0.0, "site_moments_μB": {"Nb": [0.44, -0.44, 0.14, -0.14]}, "with_spin_orbit": {"sizes_of_spin_moments_μB": {"Nb": 0.0}}, "without_it_on_the_same_k_points": {"sizes_of_spin_moments_μB": {"Nb": {"from": 0.14, "to": 0.44}}}, "list_of_orders": [{"order": "parallel spins", "energy_meV_per_magnetic_atom": -0.6}, {"order": "spins opposed in none of the Nb–Nb pairs at 5.65 Å and all at 19.06 Å (0.5 μB on Nb)", "energy_meV_per_magnetic_atom": -0.1}, {"order": "parallel spins (0.5 μB on Nb)", "energy_meV_per_magnetic_atom": 0}]}, "structure": {"cell": {"a": 3.26, "c": 56.889}, "sites": [["Nb", "3a", 0, 0, 0], ["W", "3a", 0, 0, 0.2205], ["W", "3a", 0, 0, 0.7787], ["Se", "3a", 0, 0, 0.3027], ["Se", "3a", 0, 0, 0.3639], ["S", "3a", 0, 0, 0.0851], ["S", "3a", 0, 0, 0.139], ["S", "3a", 0, 0, 0.8602], ["S", "3a", 0, 0, 0.9141]], "relaxed_in": "r²SCAN+rVV10", "starting_structure": "a calculated one from the Alexandria database"}, "ground_state": {"method": "r²SCAN+rVV10", "program": "dft", "energy_above_hull_meV_per_atom": 56}, "notes_on_the_results": {"notes": ["By their coarse meshes of k-points, the list's energies can be several meV off.", "The crystal's relaxation began in space group P3m1 with 9 atoms in the primitive cell, and didn't keep that symmetry.", "Spins are parallel out to 3.26 Å, and opposed in all of the Nb–Nb pairs at 5.64 Å and in 2/3 at 6.52 Å. The spins form alternating (1 −1 2) layers, 5.6 Å apart. DFT often gives a metal weak moments that the real one lacks, so this one's may not be real.", "This is the lowest state found from 14 collinear starts. The list's distances and energies, per magnetic atom, are from rougher runs with fewer k-points, on one structure from earlier in the search, far from the final one. The order that ends lowest has all at 5.65 Å and none at 19.06 Å opposed. With the two compared states relaxed and with the full k-points, this state lies 19.4 meV per magnetic atom below parallel spins. The atoms that count as magnetic here are half of the Nb.", "This order ends lower than any in the list, after a relaxation that strains the crystal by up to 5.2% and shifts atoms by up to 0.80 Å.", "The ground state's bands, in r²SCAN+rVV10, touch or overlap only slightly, and that functional can close a real gap.", "Spin–orbit coupling takes the ground state's density of states at the Fermi level from 0.06 to 0.34 per eV per atom.", "The moments vanish in a run with spin–orbit coupling, so the magnetic order that is given may exist only without it."]}}